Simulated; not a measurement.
{"formula": "Y8As4S3", "space_group": "C2/m", "property": "Bader charges", "method": {"name": "r²SCAN, with Bader's analysis of the density", "program": "our DFT code", "known_error": "In our tests on over 100 crystals, our DFT code's and VASP's mean charges of an element differed by 0.01 e in the median, and by about 0.3 e at most, in perchlorates, where our DFT code's match a calculation with all the electrons."}, "notes": ["Sites are numbered by element in the order of the structure's list, and are given only where an element's atoms differ by 0.05 e or more.", "A Bader charge is not an oxidation state: in a salt it's usually smaller, and in an alloy it also counts how the atoms share the space.", "Our own script averages the atoms' charges, and gives any maximum of the density on a bond between two like atoms of a non-metal or metalloid to those atoms.", "Electrons between the atoms, as in an electride, count as an atom's unless the density has a maximum there."], "values": {"mean_charges_e": {"Y": 1.62, "As": -1.99, "S": -1.66}, "charges_of_unlike_sites_e": {"Y1": 1.57, "Y2": 1.81, "Y3": 1.49, "Y4": 1.6, "As1": -1.92, "As2": -2.0, "As3": -2.01}, "mean_basin_volumes_Å3": {"Y": 18.3, "As": 32.9, "S": 28.7}}, "structure": {"cell": {"a": 11.317, "b": 11.335, "c": 7.994, "beta": 134.73}, "sites": [["Y", "4g", 0, 0.2495, 0], ["Y", "4h", 0, 0.2501, 0.5], ["Y", "4i", 0.2462, 0, 0.4946], ["Y", "4i", 0.25, 0, 0.9981], ["As", "2a", 0, 0, 0], ["As", "2d", 0, 0.5, 0.5], ["As", "4e", 0.25, 0.25, 0], ["S", "2c", 0, 0, 0.5], ["S", "4f", 0.25, 0.25, 0.5]], "relaxed_in": "r²SCAN", "starting_structure": "a calculated one from the Alexandria database"}, "ground_state": {"method": "r²SCAN", "program": "our DFT code", "energy_above_hull_meV_per_atom": 27, "magnetic_order": "none"}, "run_times": {"this_property": ["Our DFT code, r²SCAN single point with Bader charges (15 atoms, 252 k-points): 19 s on 16 vCPUs (AMD EPYC)."]}}